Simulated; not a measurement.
{"reaction": "[Fe(H₂O)₆]³⁺ + C₄H₁₃N₃ ⇌ [Fe(C₄H₁₄N₃)(OH)(H₂O)₃]³⁺ + 2 H₂O", "what": "Binding of C₄H₁₃N₃, to give Fe(III) with 1 × diethylenetriamine, at a net charge of +3", "ligand": {"name": "diethylenetriamine", "as_a_neutral_molecule": "C₄H₁₃N₃", "SMILES_without_its_movable_protons,_and_with_its_donors_numbered": "[NH2:1]CC[NH:2]CC[NH2:3]"}, "about": "An equilibrium in water at 25 °C and infinite dilution, of the sort that decides what wet etches, cleans and polishes dissolve and keep in solution. A complex here has one central atom, and is given in its lowest form found, with whatever number of bound waters that has. Ions and ligands are crossed to fill series, so many of these species would really precipitate, polymerise or react further, or form too slowly to be seen, and none of that is considered.", "series": ["Binding of C₄H₁₃N₃, to give M(III) with 1 × diethylenetriamine, at a net charge of +3", "Binding of L, with a charge of 0, to give Fe(III) with 1 × L, at a net charge of +3", "Binding of C₄H₁₃N₃, to give Fe(III) with n × diethylenetriamine, at a net charge of +3"], "method": {"solvent": "There are two models of the water, both inside a continuum. The fuller one gives each solute 12 explicit outer waters, beyond any that are bound to its centre. The other has no outer waters. The continuum has no hydrogen bonds, and hydrates small or highly charged ions too weakly, so without outer waters a reaction that neutralises charge is often too favourable by many powers of ten.", "structures": "The learned potential OrbMol-v2, with a cheap continuum and corrections from DFT, searched the number of bound waters, the donors, the protons' places, the shape and the conformation. The lowest forms were then relaxed in B3LYP-D4 by PySCF, in C-PCM water with SMD's radii, with def2-SVP on H to F, def2-TZVP on heavier atoms (less the main groups' f functions), and diffuse functions on N, chalcogens and halogens. They were ranked by their free energy in ωB97M-V, the main method, less 8 kJ/mol for each bound water, which is our estimate of its gain from outer waters. The lowest was given outer waters, as were any close second and any likely form with one or two more bound waters, which may last only among outer ones. The lowest of those was then taken, by that method and the potential's vibrations, or by DFT's own where those were in doubt. It's used in every method. The model with no outer waters uses the form from which that cluster was begun, which needn't be its own lowest. Except under its clusters, a species is described below as it is with no outer waters.", "outer_waters": "The learned potential searched about 250 arrangements of the outer waters on that form, and B3LYP-D4 relaxed the whole of the likeliest cluster in which the solute keeps its protons and ligands. Its vibrations are from one-sided differences of DFT's forces, less the potential's estimate of their anharmonic error. A solute X has the chemical potential of X(H₂O)₁₂, less that of (H₂O)₁₂ at a twelfth of the liquid's concentration. One minimum so stands for the liquid's many arrangements. Bound waters may come off as it relaxes, which leaves more than 12 outer ones, and those further ones are subtracted at water's own chemical potential. The solute's conformation isn't searched again among the waters, so it may keep an inner hydrogen bond that they would really open. A free ligand, or an ion with only water's ligands, usually has the mean of two or three independent searches. Any CCSD(T) value with outer waters is ωB97M-V's, plus what CCSD(T) changes in the reaction without them, in which each proton is for this counted as H₃O⁺ less H₂O. There is none if a species has another form among the waters.", "free_energies": "All methods share the terms for nuclear motion: a rigid rotor with B3LYP-D4's unscaled harmonic vibrations, from differences of its forces, with Grimme's free-rotor entropy for modes under about 100 cm⁻¹. Small imaginary wavenumbers, which waters' nearly free turns often give, count as real. The terms include the spin's multiplicity and the symmetry number, which for a complex and its clusters is that of its donors on the nearest ideal polyhedron, halved if it's chiral and its ligand isn't. A linear complex has the whole molecule's, if that is larger. Other forms, conformers and orbital degeneracy aren't counted. Solutes are at 1 mol/L, and water is the pure liquid.", "stand_ins": "So it searched again, with a closed-shell element standing in for the centre, for the forms of [Fe(C₄H₁₄N₃)(OH)(H₂O)₃]³⁺. DFT relaxed both results with the real element, and the second was taken if it was clearly lower or a new form.", "energies": "Final energies are single points by PySCF, in the def2-TZVPD basis with density fitting, in SMD's continuum of water at 25 °C, with SMD18's radii for Br and I and at least 2 Å for each metal. Elements past Kr have def2's scalar-relativistic core potentials, and there is no other relativity, no spin–orbit coupling and no counterpoise correction. The second continuum is C-PCM, with 1.2 times the van der Waals radii (1.32 Å for H, and at least 2.4 Å for metals) and no surface tensions. The values in a vacuum are on the same structures. There most ions with two or more negative charges don't bind their last electrons, which only the basis holds in. Open shells are unrestricted. Several fillings of the centre's open shell were tried where its levels lie close.", "water": "With outer waters, a water molecule's chemical potential is the step from (H₂O)₁₂ to (H₂O)₁₃, by the means of about 16 searches of each. Without them, it's that of one molecule in the continuum, at 55.34 mol/L.", "properties": "Charges, spins and Wiberg's bond orders are of ωB97M-V's orbitals in SMD, in intrinsic atomic orbitals that are built on the free atoms' Hartree–Fock orbitals. The frontier levels are that calculation's too, where the lowest empty one is often a diffuse state, and the dipole is about the centre of mass.", "tests": "Of 464 species that were searched again with twice the starts, 13 came out over 14 kJ/mol lower with outer waters, which is 2.5 powers of ten in a constant, and 13 as much higher. The largest fall was 25 kJ/mol. Of 925 searches of outer waters on ions that had several, 1 ended over 25 kJ/mol above their middle one, or the lower of two. Such a stray is left out, but wouldn't be noticed in a complex with a ligand, which nearly always has only one. In 189 reactions with no outer waters, ωB97M-V/def2-QZVPPD was 2.9 kJ/mol from the main method on average (4.2% of their free energies' mean size). In 189 reactions with no outer waters, ωB97M-V by Psi4 was 0.9 kJ/mol from the main method on average (1.3% of their free energies' mean size).", "runs": "The runs below include those on rival forms, whose warnings needn't apply to the forms that are used."}, "results": [{"model": "with 12 outer waters", "equation": "[Fe(H₂O)₆]³⁺ + C₄H₁₃N₃ ⇌ [Fe(C₄H₁₄N₃)(OH)(H₂O)₃]³⁺ + 2 H₂O", "known_error": "Against 553 binding constants that were measured, or follow from measured constants, ωB97M-V's values with 12 outer waters were 2.5 powers of ten off on average (50% of their mean size), with a mean error of +1.8. The other methods' average misses were: PBE0-D3(BJ) 3.3, r²SCAN-D4 2.9, CCSD(T) 2.5 (on 131). Between like-charged cases that differ only in the ion or the ligand, the 2741 changes were off by 67% of their measured mean size, and 92% of the 1754 of a power of ten or more had the right sign. Within one oxidation state, the 2708 changes were off by 67% of their measured mean size, and 92% of the 1736 of a power of ten or more had the right sign. The check of ωB97M-V, whose marks were 2 powers of ten, 50% and 85%, was missed. For the 80 with a ligand that we class, like this one, as binding by three or more donors, the mean error was +6.2, with a standard deviation of 4.0. For the 19 with this ion, the mean error was +2.4, with a standard deviation of 4.2. For the 3 with this ligand, the mean error was +4.5. Too few have this case's charges to give an error for those.", "scatter": "Independent searches of one solute's outer waters scatter by about 6 kJ/mol, which here is a standard deviation of about 1.3 in the value.", "log₁₀ K of binding": {"ωB97M-V": 15.4, "PBE0-D3(BJ)": 16.2, "r²SCAN-D4": 14.8}, "agreement": "The 3 methods agree in sign, and span 1.4, or 9% of ωB97M-V's value. They share the structures and the model of the water, whose errors aren't in that spread."}, {"model": "with no outer waters", "equation": "[Fe(H₂O)₆]³⁺ + C₄H₁₃N₃ ⇌ [Fe(C₄H₁₄N₃)(OH)(H₂O)₃]³⁺ + 2 H₂O", "known_error": "Against 553 binding constants that were measured, or follow from measured constants, ωB97M-V's values with no outer waters were 9.3 powers of ten off on average (185% of their mean size), with a mean error of +9.3. The other methods' average misses were: PBE0-D3(BJ) 10.0, r²SCAN-D4 10.1, LC-ωPBE-D3(BJ) 10.4, CCSD(T) 9.1 (on 188). Between like-charged cases that differ only in the ion or the ligand, the 2741 changes were off by 121% of their measured mean size, and 93% of the 1754 of a power of ten or more had the right sign. Within one oxidation state, the 2708 changes were off by 120% of their measured mean size, and 93% of the 1736 of a power of ten or more had the right sign. The check of ωB97M-V, whose marks were 2 powers of ten, 50% and 85%, was missed. For the 80 with a ligand that we class, like this one, as binding by three or more donors, the mean error was +16.8, with a standard deviation of 9.9. For the 19 with this ion, the mean error was +18.2, with a standard deviation of 9.7. For the 3 with this ligand, the mean error was +10.7. Too few have this case's charges to give an error for those.", "log₁₀ K of binding": {"ωB97M-V": 27.1, "PBE0-D3(BJ)": 29.7, "r²SCAN-D4": 28.9, "LC-ωPBE-D3(BJ)": 31.3}, "agreement": "The 4 methods agree in sign, and span 4.2, or 15% of ωB97M-V's value. They share the structures and the model of the water, whose errors aren't in that spread.", "in_another_continuum": {"ωB97M-V in C-PCM": 34.3}}], "free_energy's_parts_kJ_per_mol": {"ωB97M-V energy in a vacuum": -413.0, "ωB97M-V SMD solvation": 249.8, "B3LYP-D4 nuclear motion, with spin and symmetry": 8.3, "total with no outer waters": -154.9, "ωB97M-V change to the model with outer waters": 66.8, "total with 12 outer waters": -88.1}, "species": [{"species": "[Fe(H₂O)₆]³⁺", "spin": "sextet", "spins_tried": ["sextet"], "ωB97M-V_⟨S²⟩": 8.754, "coordination_number": 6, "shape": "octahedral", "bonds_to_the_centre": [{"donor": "H₂O", "B3LYP-D4_lengths_Å": [2.031, 2.032, 2.033, 2.034, 2.035, 2.036], "ωB97M-V_bond_orders": [0.27, 0.26, 0.27, 0.27, 0.27, 0.27]}], "ωB97M-V_charges_e": {"Fe": 2.03, "H₂O, on average": 0.16}, "ωB97M-V_spin_on_the_centre": 4.42, "most_positive_proton": {"on": "O", "ωB97M-V_charge_e": 0.46, "B3LYP-D4_bond_length_Å": 0.974}, "ωB97M-V_levels_eV": {"highest filled": -12.939, "lowest empty": -2.692}, "ωB97M-V_dipole_D": 3.85, "ωB97M-V_SMD_solvation_energy_kJ_per_mol": -1959.8, "B3LYP-D4_zero_point_energy_kJ_per_mol": 389.2, "symmetry_number": 24, "searched": {"relaxations by the learned potential": 264, "constitutions ranked by DFT": 7, "forms that DFT began to relax": 4}, "its_clusters_with_outer_waters": [{"hydrogen_bonds_given_to_the_outer_waters": 12, "hydrogen_bonds_taken_from_them": 2, "ωB97M-V_charge_on_them_e": 1.03, "B3LYP-D4_bonds_to_the_centre_Å": {"H₂O": [2.023, 2.024, 2.038, 2.044, 2.055, 2.057]}, "ωB97M-V_chemical_potential_less_that_with_no_outer_waters_kJ_per_mol": -102.1}, {"hydrogen_bonds_given_to_the_outer_waters": 12, "hydrogen_bonds_taken_from_them": 1, "ωB97M-V_charge_on_them_e": 1.04, "B3LYP-D4_bonds_to_the_centre_Å": {"H₂O": [2.01, 2.022, 2.025, 2.03, 2.066, 2.083]}, "ωB97M-V_chemical_potential_less_that_with_no_outer_waters_kJ_per_mol": -101.3}, {"hydrogen_bonds_given_to_the_outer_waters": 12, "hydrogen_bonds_taken_from_them": 1, "ωB97M-V_charge_on_them_e": 1.06, "B3LYP-D4_bonds_to_the_centre_Å": {"H₂O": [2.021, 2.022, 2.025, 2.046, 2.066, 2.074]}, "ωB97M-V_chemical_potential_less_that_with_no_outer_waters_kJ_per_mol": -102.6}]}, {"species": "C₄H₁₃N₃", "spin": "singlet", "most_positive_proton": {"on": "N", "ωB97M-V_charge_e": 0.298, "B3LYP-D4_bond_length_Å": 1.021}, "ωB97M-V_most_negative_donor's_charge_e": -0.73, "ωB97M-V_levels_eV": {"highest filled": -8.738, "lowest empty": 1.395}, "ωB97M-V_dipole_D": 3.0, "ωB97M-V_SMD_solvation_energy_kJ_per_mol": -45.1, "B3LYP-D4_zero_point_energy_kJ_per_mol": 483.0, "symmetry_number": 1, "searched": {"relaxations by the learned potential": 176, "constitutions ranked by DFT": 1, "forms that DFT began to relax": 5}, "its_clusters_with_outer_waters": [{"hydrogen_bonds_given_to_the_outer_waters": 1, "hydrogen_bonds_taken_from_them": 3, "ωB97M-V_charge_on_them_e": -0.32, "ωB97M-V_chemical_potential_less_that_with_no_outer_waters_kJ_per_mol": 2.6}, {"hydrogen_bonds_given_to_the_outer_waters": 0, "hydrogen_bonds_taken_from_them": 3, "ωB97M-V_charge_on_them_e": -0.36, "ωB97M-V_chemical_potential_less_that_with_no_outer_waters_kJ_per_mol": -0.1}, {"hydrogen_bonds_given_to_the_outer_waters": 1, "hydrogen_bonds_taken_from_them": 3, "ωB97M-V_charge_on_them_e": -0.36, "ωB97M-V_chemical_potential_less_that_with_no_outer_waters_kJ_per_mol": -2.3}]}, {"species": "[Fe(C₄H₁₄N₃)(OH)(H₂O)₃]³⁺", "spin": "sextet", "spins_tried": ["sextet", "doublet"], "ωB97M-V_⟨S²⟩": 8.756, "coordination_number": 6, "shape": "octahedral", "opposite_each_other": ["H₂O and H₂O", "H₂O and amine N (like atom 2) of C₄H₁₄N₃", "OH and amine N (like atom 1) of C₄H₁₄N₃"], "bonds_to_the_centre": [{"donor": "amine N (like atom 1) of C₄H₁₄N₃", "B3LYP-D4_lengths_Å": [2.163], "ωB97M-V_bond_orders": [0.24]}, {"donor": "amine N (like atom 2) of C₄H₁₄N₃", "B3LYP-D4_lengths_Å": [2.199], "ωB97M-V_bond_orders": [0.28]}, {"donor": "OH", "B3LYP-D4_lengths_Å": [1.868], "ωB97M-V_bond_orders": [0.56]}, {"donor": "H₂O", "B3LYP-D4_lengths_Å": [2.1, 2.102, 2.131], "ωB97M-V_bond_orders": [0.22, 0.22, 0.19]}], "ωB97M-V_charges_e": {"Fe": 1.9, "C₄H₁₄N₃": 1.27, "OH": -0.54, "H₂O, on average": 0.13}, "ωB97M-V_spin_on_the_centre": 4.32, "the_ligands'_movable_protons_are_on": {"amine N (like atom 1)": 1}, "most_positive_proton": {"on": "O", "ωB97M-V_charge_e": 0.449, "B3LYP-D4_bond_length_Å": 0.972}, "ωB97M-V_levels_eV": {"highest filled": -10.364, "lowest empty": -1.58}, "ωB97M-V_dipole_D": 7.27, "ωB97M-V_SMD_solvation_energy_kJ_per_mol": -1693.5, "B3LYP-D4_zero_point_energy_kJ_per_mol": 764.7, "symmetry_number": 1, "searched": {"relaxations by the learned potential": 1100, "constitutions ranked by DFT": 137, "forms that DFT began to relax": 32}, "other_forms": [{"form": "[Fe(C₄H₁₅N₃)(OH)₂(H₂O)₃]³⁺", "spin": "sextet", "shape": "octahedral", "donors": {"amine N (like atom 1) of C₄H₁₅N₃": 1, "H₂O": 3, "OH": 2}, "the_ligands'_movable_protons_are_on": {"amine N (like atom 2)": 1, "amine N (like atom 1)": 1}, "free_energy_above_it_with_no_outer_waters_kJ_per_mol": {"ωB97M-V": -5.7, "PBE0-D3(BJ)": -6.8, "r²SCAN-D4": -15.8, "LC-ωPBE-D3(BJ)": -1.9}}, {"form": "[Fe(C₄H₁₃N₃)(H₂O)₃]³⁺", "spin": "doublet", "shape": "octahedral", "donors": {"amine N (like atom 1) of C₄H₁₃N₃": 2, "amine N (like atom 2) of C₄H₁₃N₃": 1, "H₂O": 3}, "free_energy_above_it_with_no_outer_waters_kJ_per_mol": {"ωB97M-V": 27.9, "PBE0-D3(BJ)": 61.3, "r²SCAN-D4": 32.6, "LC-ωPBE-D3(BJ)": 12.8}}, {"form": "[Fe(C₄H₁₃N₃)(H₂O)₃]³⁺", "spin": "doublet", "shape": "octahedral", "donors": {"amine N (like atom 1) of C₄H₁₃N₃": 2, "amine N (like atom 2) of C₄H₁₃N₃": 1, "H₂O": 3}, "free_energy_above_it_with_no_outer_waters_kJ_per_mol": {"ωB97M-V": 30.4, "PBE0-D3(BJ)": 63.2, "r²SCAN-D4": 36.0, "LC-ωPBE-D3(BJ)": 14.4}}], "B3LYP-D4_harmonic_wavenumbers_cm⁻¹": "61 71 76 98 112 120 138 140 151 157 167 175 203 209 238 253 263 275 291 302 310 325 344 365 385 396 415 421 441 498 552 566 606 610 626 646 672 808 874 890 909 946 979 1016 1033 1038 1087 1097 1116 1141 1174 1222 1288 1311 1320 1359 1375 1391 1409 1430 1444 1450 1462 1464 1476 1518 1571 1578 1589 1598 1601 1621 2904 3062 3067 3075 3095 3126 3129 3140 3161 3450 3468 3474 3510 3538 3726 3726 3731 3778 3805 3807 3808", "B3LYP-D4_atoms_Å": "Fe 0.000 0.000 0.000; N -1.491 3.317 0.452; C -1.136 3.159 1.892; C -1.207 1.729 2.401; N -0.051 0.874 2.017; C 0.148 -0.269 2.951; C -0.735 -1.435 2.540; N -0.401 -1.792 1.142; H -1.456 4.306 0.177; H -2.443 2.980 0.261; H -0.130 3.581 2.029; H -1.845 3.767 2.468; H -1.229 1.796 3.500; H -2.141 1.244 2.085; H 0.795 1.453 2.050; H 1.206 -0.563 2.894; H -0.067 0.042 3.984; H -1.796 -1.153 2.577; H -0.583 -2.287 3.219; H 0.439 -2.379 1.118; H -1.145 -2.352 0.718; O 0.251 1.663 -0.813; O 2.056 -0.353 0.239; O 0.112 -1.236 -1.733; O -2.078 0.073 -0.308; H 0.290 1.706 -1.782; H -0.824 2.777 -0.166; H 2.636 0.162 -0.348; H 2.402 -1.262 0.241; H 0.959 -1.217 -2.211; H -0.580 -1.090 -2.400; H -2.605 -0.739 -0.398; H -2.380 0.678 -1.007", "forms_compared_with_outer_waters": {"about": "Each is from its own search, and as DFT left it. Their free energies are by ωB97M-V and the learned potential's vibrations, and are unsure by about 10 kJ/mol. ", "forms": [{"form": "[Fe(C₄H₁₄N₃)(OH)(H₂O)₃]³⁺", "spin": "sextet", "shape": "octahedral", "donors": {"amine N (like atom 2) of C₄H₁₄N₃": 1, "amine N (like atom 1) of C₄H₁₄N₃": 1, "OH": 1, "H₂O": 3}, "the_ligands'_movable_protons_are_on": {"amine N (like atom 1)": 1}, "free_energy_kJ_per_mol": 0}, {"form": "[Fe(C₄H₁₅N₃)(OH)₂(H₂O)₃]³⁺", "spin": "sextet", "shape": "octahedral", "donors": {"amine N (like atom 1) of C₄H₁₅N₃": 1, "H₂O": 3, "OH": 2}, "the_ligands'_movable_protons_are_on": {"amine N (like atom 2)": 1, "amine N (like atom 1)": 1}, "free_energy_kJ_per_mol": 23}]}, "its_clusters_with_outer_waters": [{"hydrogen_bonds_given_to_the_outer_waters": 8, "hydrogen_bonds_taken_from_them": 2, "ωB97M-V_charge_on_them_e": 0.51, "B3LYP-D4_bonds_to_the_centre_Å": {"amine N (like atom 1) of C₄H₁₄N₃": [2.179], "amine N (like atom 2) of C₄H₁₄N₃": [2.227], "OH": [1.898], "H₂O": [2.048, 2.079, 2.109]}, "ωB97M-V_chemical_potential_less_that_with_no_outer_waters_kJ_per_mol": -53.2}], "the_first_cluster's_B3LYP-D4_atoms_Å": "Fe 0.000 0.000 0.000; N -1.779 3.070 0.746; C -1.025 3.124 2.029; C -0.677 1.762 2.606; N 0.431 1.059 1.911; C 1.102 0.057 2.778; C 0.342 -1.257 2.739; N 0.253 -1.704 1.334; H -2.021 4.015 0.427; H -2.659 2.549 0.845; H -0.121 3.721 1.851; H -1.653 3.657 2.755; H -0.373 1.941 3.650; H -1.562 1.112 2.633; H 1.129 1.757 1.637; H 2.120 -0.090 2.389; H 1.182 0.433 3.810; H -0.680 -1.124 3.122; H 0.844 -2.006 3.370; H 1.110 -2.193 1.053; H -0.508 -2.375 1.211; O -0.151 1.680 -0.869; O 2.051 -0.054 -0.340; O -0.228 -1.351 -1.604; O -2.013 -0.166 0.337; H -0.199 1.678 -1.852; H -1.209 2.599 -0.016; H 2.237 0.266 -1.269; H 2.449 -0.962 -0.281; H 0.583 -1.566 -2.141; H -0.942 -1.074 -2.244; H -2.420 -1.088 0.409; H -2.583 0.342 -0.299; O -0.139 1.450 -3.627; H -0.356 2.163 -4.246; H -0.871 0.794 -3.691; O 2.807 -2.628 -0.364; H 3.738 -2.869 -0.244; H 2.651 -2.645 -1.334; O 2.451 0.718 -2.879; H 1.568 1.002 -3.206; H 2.979 1.549 -2.776; O -1.036 -3.913 -0.770; H -1.289 -4.452 -1.534; H -0.709 -3.067 -1.148; O -2.623 3.497 -2.418; H -1.655 3.422 -2.440; H -2.798 4.292 -1.891; O 2.019 -1.992 -2.939; H 1.959 -2.432 -3.800; H 2.380 -1.093 -3.109; O 1.886 3.369 -0.266; H 1.495 4.249 -0.164; H 1.126 2.772 -0.493; O 3.661 3.097 -2.328; H 3.069 3.264 -1.550; H 4.555 3.036 -1.959; O -3.118 -2.543 0.434; H -2.441 -3.136 0.032; H -3.804 -2.437 -0.266; O -3.518 1.113 -1.486; H -3.242 2.023 -1.769; H -4.476 1.147 -1.350; O -2.112 -0.419 -3.244; H -2.614 -0.972 -3.861; H -2.769 0.064 -2.685; O -4.902 -2.101 -1.643; H -5.848 -2.194 -1.453; H -4.794 -1.171 -1.901"}], "run_times": ["a search by a learned potential (OrbMol-v2, with a cheap continuum), with single points by B3LYP-D4 in C-PCM water in PySCF, 3 runs (3 to 22 atoms): 18 to 172 s each on 8 vCPUs (AMD EPYC, Intel Xeon).", "relaxation of the likeliest forms by B3LYP-D4 in C-PCM water, in PySCF, 2 runs (20 to 22 atoms): 270 to 554 s each on 8 vCPUs (AMD EPYC).", "a search by a learned potential (OrbMol-v2, with a cheap continuum), with single points and forces by B3LYP-D4 in C-PCM water in PySCF (22 atoms): 166 s on 8 vCPUs (AMD EPYC).", "relaxation of the likeliest forms by B3LYP-D4 in C-PCM water, in PySCF (3 atoms): 17 s on 4 vCPUs (AMD EPYC).", "vibrations by B3LYP-D4 in C-PCM water, in PySCF (3 atoms): 5 s on 4 vCPUs (AMD EPYC).", "def2-TZVPD single points in PySCF, in four functionals in SMD water, and in ωB97M-V also in C-PCM and a vacuum, 12 runs (3 to 30 atoms): 11 to 2,532 s each on 4 vCPUs (AMD EPYC, Intel Xeon).", "vibrations by B3LYP-D4 in C-PCM water, in PySCF, 4 runs (19 to 30 atoms): 150 to 2,226 s each on 16 vCPUs (AMD EPYC).", "a search of outer waters by a learned potential (OrbMol-v2, with a cheap continuum), 8 runs (55 to 72 atoms): 591 to 1,642 s each on 32 vCPUs (AMD EPYC, Intel Xeon).", "relaxation with outer waters by B3LYP-D4 in C-PCM water, in PySCF, 6 runs (55 to 56 atoms): 535 to 1,444 s each on 16 vCPUs (AMD EPYC, Intel Xeon).", "vibrations with outer waters by B3LYP-D4 in C-PCM water, in PySCF, 21 runs (55 to 69 atoms): 1,480 to 4,289 s each on 32 vCPUs (AMD EPYC, Intel Xeon).", "def2-TZVPD single points in PySCF, in three functionals in SMD water, 6 runs (55 to 56 atoms): 849 to 1,897 s each on 16 vCPUs (AMD EPYC, Intel Xeon).", "a search by a learned potential (OrbMol-v2, with a cheap continuum), with single points and forces by B3LYP-D4 in C-PCM water in PySCF, 4 runs (36 to 39 atoms): 1,071 to 2,154 s each on 16 vCPUs (AMD EPYC, Intel Xeon).", "relaxation of the likeliest forms by B3LYP-D4 in C-PCM water, in PySCF, 5 runs (33 to 36 atoms): 665 to 3,251 s each on 16 vCPUs (AMD EPYC, Intel Xeon).", "a search by a learned potential (OrbMol-v2, with a cheap continuum and a closed-shell stand-in for the centre), with single points and forces by B3LYP-D4 in C-PCM water in PySCF (36 atoms): 1,059 s on 16 vCPUs (AMD EPYC).", "def2-TZVPD single points in PySCF, in four functionals in SMD water, and in ωB97M-V also in C-PCM and a vacuum, 10 runs (33 to 36 atoms): 1,266 to 1,876 s each on 8 vCPUs (AMD EPYC, Intel Xeon).", "vibrations by B3LYP-D4 in C-PCM water, in PySCF, 2 runs (33 to 36 atoms): 1,101 to 1,758 s each on 32 vCPUs (AMD EPYC).", "relaxation with outer waters by B3LYP-D4 in C-PCM water, in PySCF, 2 runs (69 to 72 atoms): 1,502 to 3,650 s each on 32 vCPUs (AMD EPYC, Intel Xeon).", "def2-TZVPD single points in PySCF, in three functionals in SMD water, 2 runs (69 to 72 atoms): 2,074 to 2,397 s each on 32 vCPUs (AMD EPYC, Intel Xeon)."]}